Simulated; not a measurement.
{"formula": "Rb3BrClF", "space_group": "P2_1/m", "property": "band gap", "method": {"name": "HSE06, without phonons or spin–orbit coupling, but for the values that name the coupling", "program": "dft"}, "notes": ["The change that spin–orbit coupling makes to the gap is from HSE06 made self-consistent with it."], "structure": {"cell": {"a": 7.729, "b": 4.606, "c": 11.131, "beta": 102.16}, "sites": [["Rb", "2e", 0.0423, 0.25, 0.1749], ["Rb", "2e", 0.2037, 0.25, 0.5285], ["Rb", "2e", 0.5637, 0.25, 0.1863], ["Br", "2e", 0.6576, 0.25, 0.6732], ["Cl", "2e", 0.2404, 0.25, 0.9424], ["F", "2e", 0.8744, 0.25, 0.3629]], "relaxed_in": "r²SCAN+rVV10", "starting_structure": "a calculated one from the Alexandria database"}, "values": {"band_gap_eV": 5.9, "gap_type": "direct", "valence_top_at": "Γ", "conduction_bottom_at": "Γ", "least_direct_gap_eV": 5.9, "band_gap_with_spin_orbit_eV": 5.76, "least_direct_gap_with_spin_orbit_eV": 5.76}, "ground_state": {"method": "r²SCAN+rVV10", "program": "dft", "energy_above_hull_meV_per_atom": 27, "band_gap_eV": 5.18, "magnetic_order": "none"}, "notes_on_the_results": {"on_the_method": {"known_error": "In our tests on ten ionic halides to which it gave 4 to 6 eV, HSE06 was 1.1 to 2.6 eV narrower than the measured band gap."}}, "run_times": {"this_property": ["HSE06 single point with band energies, 2 runs (12 atoms, bands at 6 k-points): 15 s (12 k-points) and 23 s (18 k-points) on 16 vCPUs (Intel Xeon).", "r²SCAN+SOC single point with band energies (12 atoms, 18 k-points, with a search for the band edges over many further k-points): 16 s on 16 vCPUs (Intel Xeon).", "HSE06+SOC single point (12 atoms, 12 k-points): 66 s on 16 vCPUs (Intel Xeon).", "r²SCAN single point, 2 runs (12 atoms): 13 s (24 k-points) and 29 s (100 k-points) on 4 vCPUs (Intel Xeon).", "r²SCAN single point with band energies (12 atoms, 24 k-points, bands at 68 k-points): 14 s on 16 vCPUs (Intel Xeon).", "r²SCAN single point with band energies (12 atoms, 24 k-points, bands at 5 k-points): 20 s on 4 vCPUs (Intel Xeon).", "Together these used 40 vCPU-minutes."]}}